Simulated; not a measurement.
{"formula": "HgCd4Po5", "space_group": "R3m", "property": "electric field gradients and quadrupole couplings", "method": {"name": "r²SCAN+rVV10", "program": "dft", "known_error": "These runs use's own PAW data, which differ from the ground state's."}, "notes": ["The gradients are for atoms at rest. Vzz is the tensor's principal value of largest size. A coupling is the size of eQVzz/h, for the isotope's tabulated quadrupole moment Q (Stone, IAEA, INDC(NDS)-0833, 2021). A site's number counts its element's sites in the structure's order.", "Spin–orbit coupling is left out, which can move the gradients at and beside Hg and Po. In our tests it moved some heavy elements' by next to nothing, and Bi's in Bi₂Se₃ by over half.", "The remaining notes are on the crystal's structure and ground state.", "Nearly all the compounds of Po from which the hull is built are copies of like elements' compounds, so a missing competing phase is likelier than usual."], "caution": "The crystal's structure or ground state is in some doubt; see the notes after the results.", "structure": {"cell": {"a": 4.747, "c": 58.07}, "sites": [["Hg", "3a", 0, 0, 0], ["Cd", "3a", 0, 0, 0.2], ["Cd", "3a", 0, 0, 0.4001], ["Cd", "3a", 0, 0, 0.5999], ["Cd", "3a", 0, 0, 0.8001], ["Po", "3a", 0, 0, 0.0502], ["Po", "3a", 0, 0, 0.2501], ["Po", "3a", 0, 0, 0.4501], ["Po", "3a", 0, 0, 0.6499], ["Po", "3a", 0, 0, 0.8501]], "relaxed_in": "r²SCAN+rVV10", "starting_structure": "a guess, made by putting other elements into another crystal's structure, with its cell estimated from like compounds, by learned potentials and a fit to DFT's volumes"}, "values": {"sites": {"Hg": {"Vzz_1e21_V_per_m2": -0.6, "asymmetry": 0.0, "Vzz_axis": "along c (towards a neighbouring Po)", "isotope": "201Hg", "quadrupole_coupling_size_MHz": 5.61, "highest_NQR_line_MHz": 2.8}, "Cd1": {"Vzz_1e21_V_per_m2": 0.1, "asymmetry": 0.0}, "Cd2": {"Vzz_1e21_V_per_m2": 0.23, "asymmetry": 0.0}, "Cd3": {"Vzz_1e21_V_per_m2": 0.05, "asymmetry": 0.0}, "Cd4": {"Vzz_1e21_V_per_m2": 0.04, "asymmetry": 0.0}, "Po1": {"Vzz_1e21_V_per_m2": 16.0, "asymmetry": 0.0}, "Po2": {"Vzz_1e21_V_per_m2": -0.43, "asymmetry": 0.0}, "Po3": {"Vzz_1e21_V_per_m2": 0.13, "asymmetry": 0.0}, "Po4": {"Vzz_1e21_V_per_m2": -19.2, "asymmetry": 0.0}, "Po5": {"Vzz_1e21_V_per_m2": -0.39, "asymmetry": 0.0}}}, "ground_state": {"method": "r²SCAN+rVV10", "program": "dft", "energy_above_hull_meV_per_atom": 7, "magnetic_order": "none"}, "notes_on_the_results": {"notes": ["At Cd1, Cd2, Cd3, Cd4, Po1, Po2, Po3, Po4 and Po5, a coarser mesh of k-points may change the gradient by up to a quarter, or by 0.04 × 10²¹ V/m² where it is small.", "We haven't compared a gradient at Hg, Po1, Po2, Po3, Po4 and Po5 with measurement, so the known error doesn't cover it.", "The remaining notes are on the crystal's structure and ground state.", "The ground state's bands, in r²SCAN+rVV10, touch or overlap only slightly, and that functional can close a real gap."]}, "run_times": {"this_property": ["r²SCAN+rVV10 single point with electric field gradients (10 atoms, 1,323 k-points): 93 s on 16 vCPUs (Intel Xeon).", "r²SCAN+rVV10 single point with electric field gradients on a coarser k-mesh as a check (10 atoms, 675 k-points): 1.8 min on 4 vCPUs (Intel Xeon).", "Together these used 32 vCPU-minutes."]}}